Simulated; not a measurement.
{"material": "amorphous SiO₂/largely crystalline HfO₂ with an oxide layer of 75% Sr and 25% Y", "family": "dipole layers between amorphous silica and largely crystalline hafnia", "design": {"dopant": "Y", "codopant": "Sr", "share": 75}, "added_cations_1e14_per_cm2": {"Sr": 5.44, "Y": 1.81}, "method": "Learned potentials made this structure. NEP89 quenched the two films, and PET-MAD relaxed them, and then, with every mass set to 25 u, melted the middle of the stack at 5000 K, held it at 3200 K for 4.5 ps, cooled it to 1400 K in 9 ps and then to 100 K, and relaxed it. r²SCAN at 500 eV (PAW, Γ point, dipole correction) then relaxed it for up to 12 steps, towards 0.12 eV/Å. Atoms tagged 0 stayed where the potentials put them, and those tagged 2 moved as one body. The undoped stacks' and crystalline oxides' values were calculated beforehand in the DFT code, with the same PAW files. A threshold shift is the vacuum step of a blank, which is the same stack with a layer of HfO₂, less this stack's.", "check_against_measurements": "This method missed its check: for six elements, differences between mean shifts were 0.32 V off, where 0.25 was allowed and predicting no change gives 0.44. That supports a large change's direction, and not its size. The other quantities are unchecked. Measured with Sr alone, in other stacks: the most negative of five caps of unknown dose (Kirsch et al., Applied Physics Letters, 2008), whose shifts were 0.25 to 0.6 V in size (Sivasubramani et al., VLSI Symposium 2007). Measured with Y alone, in other stacks: −0.14 V for 0.1 nm of its oxide, and −0.22 V for 0.7 nm (Zheng et al., IEEE Transactions on Electron Devices, 2022).", "limits": "There is no silicon channel, gate metal or fixed charge, and the layer was put at the interface by hand. The potentials have no explicit long-range electrostatics. PET-MAD's energies favour large dipoles more than r²SCAN's do, so it probably exaggerates differences between layers. The slab's free faces can set its gap. The melt's height is fixed by an assumed volume for each oxide, which the added thickness mostly repeats.", "note": "This is one small glass. Its step scatters from glass to glass by 0.6 to 1.2 V, depending on the layer, so only the mean of many is a prediction. A state's shares are as the DFT code divides it among the atoms, and another division would give other shares.", "zero_of_the_shifts": "The blank only adds HfO₂ to HfO₂, which should shift nothing, yet its vacuum step lies 0.26 ± 0.05 V from that of the stack with no layer, for an unknown cause. So the zero of these shifts is unsure by about that much, and those from the blank were mostly more negative than the measured ones.", "threshold_shift_of_all_cells_V": {"mean": -1.021, "standard_error": 0.069, "cells": 126, "mean_from_the_stack_with_no_layer": -0.76}, "r2SCAN": {"vacuum_step_hafnia_less_silica_eV": 0.012, "slab_gap_eV": 3.811, "highest_filled_state_shares": {"O": 0.95, "Si": 0.0, "Hf": 0.04, "Sr": 0.0, "Y": 0.0}, "lowest_empty_state_shares": {"O": 0.65, "Si": 0.24, "Hf": 0.01, "Sr": 0.06, "Y": 0.05}, "threshold_shift_V": -1.183, "largest_force_left_eV_per_angstrom": 0.227, "dopants": {"Sr": {"effective_coordination_number": 4.81, "oxygen_bond_angstrom": 2.485, "share_of_its_oxygens_on_Si": 0.16, "share_of_its_oxygens_on_Hf": 0.79}, "Y": {"effective_coordination_number": 4.24, "oxygen_bond_angstrom": 2.218, "share_of_its_oxygens_on_Si": 0.4, "share_of_its_oxygens_on_Hf": 0.5}}, "Si_O_Si_bridges": 45, "oxygens_on_one_Si": 6, "O_O_bonds": 0}, "structure_from_the_learned_potentials": {"cell_angstrom": [10.5, 10.5, 29.0], "elements": "O O O O O Si Si O O O O O O O Si O O Si O O O Si Si Si Si O O Si O O O Si O Si O O O O O O O Si O O O Si O Si O O Si Si O O Si O Si O O Si Si O O O Si O Si O O Si O Si Hf Hf Hf Hf Hf O O O O Hf O O Hf O Hf Hf Hf O O O O Hf O Hf O O O O O O O O O O O O O O O Hf Hf O Hf O Hf O O O Hf O Hf O O O O Hf O Hf O Hf Hf Hf O O O O O O O O O Hf O O Sr Y O O O O Sr Sr Sr O Y Sr O O Sr", "tags": "11101111001111100001111010001011000001101101100001000001001011000110000121212121212221212211122211122221221121121221221211112211111121221221221111111111111111111", "positions_angstrom": [[2.758, 9.407, 10.733], [5.28, 5.918, 11.716], [2.128, 3.835, 9.8], [6.349, 4.383, 5.744], [6.816, 9.031, 9.171], [4.589, 6.586, 13.046], [2.25, 4.498, 13.759], [5.358, 9.777, 11.238], [3.03, 7.819, 6.097], [0.044, 4.913, 8.475], [7.88, 10.225, 11.311], [0.524, 1.497, 13.617], [8.592, 10.146, 15.702], [7.701, 5.083, 11.068], [3.841, 9.461, 11.948], [4.617, 9.996, 6.265], [5.6, 1.878, 5.751], [1.66, 4.864, 8.531], [2.139, 3.711, 7.499], [3.406, 5.542, 13.383], [7.079, 7.719, 11.501], [7.822, 3.48, 10.774], [2.525, 9.69, 9.145], [7.954, 4.515, 6.009], [6.618, 6.254, 10.885], [3.749, 8.804, 8.446], [10.024, 2.492, 7.43], [2.183, 3.877, 5.878], [6.596, 2.937, 9.841], [4.959, 3.397, 7.824], [9.445, 8.472, 9.979], [1.567, 2.392, 12.863], [3.728, 3.622, 5.448], [8.817, 10.15, 6.145], [9.662, 0.844, 5.413], [1.021, 2.878, 5.283], [1.15, 9.013, 8.443], [7.619, 2.65, 12.104], [6.372, 6.476, 9.303], [2.187, 6.271, 7.936], [1.191, 3.998, 12.603], [2.586, 2.231, 9.983], [5.723, 0.973, 8.223], [10.322, 0.121, 10.201], [2.42, 0.868, 9.004], [6.803, 7.678, 8.296], [1.872, 5.429, 5.469], [10.202, 9.527, 8.927], [5.679, 7.827, 7.127], [3.804, 0.186, 12.957], [5.149, 3.364, 6.196], [10.038, 2.383, 5.802], [9.385, 9.998, 7.646], [8.171, 4.303, 7.624], [5.798, 0.552, 6.641], [4.248, 2.239, 10.118], [9.48, 3.697, 8.372], [8.848, 3.365, 5.262], [2.072, 1.808, 11.439], [4.233, 8.568, 6.932], [6.794, 9.159, 10.77], [9.142, 3.213, 9.873], [7.244, 10.468, 6.262], [8.555, 5.945, 5.492], [9.135, 7.288, 6.212], [2.853, 2.915, 13.905], [5.4, 2.377, 8.959], [8.223, 7.359, 7.57], [0.26, 7.228, 6.389], [1.817, 6.752, 6.425], [8.934, 8.699, 5.41], [9.482, 9.603, 11.243], [1.061, 1.368, 23.301], [5.315, 4.844, 19.545], [3.655, 3.118, 22.216], [10.498, 8.425, 19.61], [8.904, 6.618, 22.193], [3.889, 3.14, 20.113], [2.539, 4.867, 21.921], [3.885, 6.618, 20.055], [7.784, 4.869, 21.908], [2.591, 3.125, 18.595], [5.026, 3.122, 23.69], [7.468, 10.112, 23.726], [6.32, 1.366, 23.312], [6.516, 9.948, 19.401], [3.656, 6.62, 22.214], [10.362, 4.941, 16.21], [8.902, 10.118, 22.192], [2.212, 3.116, 23.737], [6.831, 8.081, 17.05], [1.415, 8.31, 17.999], [6.449, 5.327, 17.614], [6.321, 4.868, 23.31], [10.27, 3.118, 23.668], [1.065, 4.865, 23.303], [1.189, 10.129, 19.72], [6.401, 1.019, 17.459], [9.477, 3.275, 15.716], [5.065, 1.374, 21.731], [5.066, 8.368, 21.729], [7.469, 6.618, 23.724], [2.211, 6.618, 23.73], [3.96, 10.146, 20.007], [7.785, 8.367, 21.905], [10.312, 1.371, 21.711], [6.207, 1.275, 14.079], [9.176, 3.112, 19.994], [10.313, 8.372, 21.713], [6.435, 6.735, 19.686], [3.861, 1.45, 18.03], [6.322, 8.365, 23.308], [7.923, 6.721, 18.297], [7.469, 3.119, 23.726], [1.064, 8.369, 23.301], [9.112, 8.414, 18.143], [3.654, 10.121, 22.213], [5.025, 10.121, 23.685], [9.194, 5.129, 17.959], [2.21, 10.118, 23.734], [2.59, 10.1, 18.252], [9.092, 6.602, 20.063], [5.399, 1.261, 19.364], [6.288, 3.087, 19.45], [10.271, 6.619, 23.667], [5.025, 6.62, 23.689], [1.094, 6.542, 19.765], [5.268, 8.428, 19.688], [2.37, 10.161, 16.24], [2.608, 6.615, 18.383], [3.848, 4.818, 18.153], [10.427, 4.825, 19.628], [8.902, 3.119, 22.193], [10.384, 1.338, 19.61], [2.537, 1.37, 21.918], [10.313, 4.866, 21.715], [1.438, 5.081, 14.981], [2.54, 8.372, 21.92], [5.063, 4.873, 21.73], [1.182, 3.191, 19.966], [10.269, 10.124, 23.667], [7.784, 1.367, 21.915], [9.237, 10.123, 20.149], [7.872, 10.07, 17.572], [9.663, 6.672, 15.608], [1.254, 4.723, 17.841], [8.585, 1.59, 13.981], [5.161, 6.732, 16.443], [9.21, 1.06, 17.964], [9.793, 9.176, 12.723], [3.034, 6.717, 16.393], [4.073, 8.35, 18.081], [7.805, 3.091, 17.624], [4.421, 0.862, 15.555], [1.381, 8.018, 15.44], [5.617, 6.827, 14.263], [5.6, 1.478, 12.214], [0.3, 1.031, 16.031], [3.864, 8.005, 12.658], [1.376, 1.517, 18.072], [8.162, 8.117, 14.439]]}, "structure_after_r2SCAN": {"cell_angstrom": [10.5, 10.5, 29.0], "elements": "O O O O O Si Si O O O O O O O Si O O Si O O O Si Si Si Si O O Si O O O Si O Si O O O O O O O Si O O O Si O Si O O Si Si O O Si O Si O O Si Si O O O Si O Si O O Si O Si Hf Hf Hf Hf Hf O O O O Hf O O Hf O Hf Hf Hf O O O O Hf O Hf O O O O O O O O O O O O O O O Hf Hf O Hf O Hf O O O Hf O Hf O O O O Hf O Hf O Hf Hf Hf O O O O O O O O O Hf O O Sr Y O O O O Sr Sr Sr O Y Sr O O Sr", "tags": "11101111001111100001111010001011000001101101100001000001001011000110000121212121212221212211122211122221221121121221221211112211111121221221221111111111111111111", "positions_angstrom": [[2.787, 9.499, 10.692], [5.248, 5.793, 11.635], [2.19, 3.886, 9.78], [6.349, 4.383, 5.744], [6.866, 9.012, 9.203], [4.597, 6.526, 12.954], [2.436, 4.304, 13.789], [5.409, 9.744, 11.25], [3.03, 7.819, 6.097], [0.044, 4.913, 8.475], [8.009, 10.048, 11.434], [0.41, 1.635, 13.394], [8.652, 10.589, 15.663], [7.708, 5.034, 11.057], [3.905, 9.396, 11.878], [4.617, 9.996, 6.265], [5.6, 1.878, 5.751], [1.66, 4.864, 8.531], [2.139, 3.711, 7.499], [3.466, 5.477, 13.464], [7.058, 7.637, 11.483], [7.762, 3.428, 10.725], [2.528, 9.715, 9.107], [7.954, 4.515, 6.009], [6.615, 6.191, 10.853], [3.749, 8.804, 8.446], [10.024, 2.492, 7.43], [2.183, 3.877, 5.878], [6.651, 3.058, 9.622], [4.959, 3.397, 7.824], [9.538, 8.428, 9.978], [1.484, 2.462, 12.618], [3.728, 3.622, 5.448], [8.817, 10.15, 6.145], [9.662, 0.844, 5.413], [1.021, 2.878, 5.283], [1.15, 9.013, 8.443], [7.342, 2.562, 11.978], [6.373, 6.448, 9.269], [2.187, 6.271, 7.936], [1.216, 4.107, 12.687], [2.607, 2.25, 9.846], [5.723, 0.973, 8.223], [10.322, 0.125, 10.17], [2.468, 0.89, 8.864], [6.803, 7.678, 8.296], [1.872, 5.429, 5.469], [10.202, 9.527, 8.927], [5.679, 7.827, 7.127], [3.793, -0.006, 13.026], [5.149, 3.364, 6.196], [10.038, 2.383, 5.802], [9.385, 9.998, 7.646], [8.171, 4.303, 7.624], [5.798, 0.552, 6.641], [4.255, 2.252, 10.107], [9.48, 3.697, 8.372], [8.848, 3.365, 5.262], [1.917, 1.812, 11.214], [4.233, 8.568, 6.932], [6.848, 9.119, 10.82], [9.148, 3.193, 9.879], [7.244, 10.468, 6.262], [8.555, 5.945, 5.492], [9.135, 7.288, 6.212], [3.051, 2.771, 13.376], [5.416, 2.378, 8.953], [8.223, 7.359, 7.57], [0.26, 7.228, 6.389], [1.817, 6.752, 6.425], [8.934, 8.699, 5.41], [9.613, 9.548, 11.262], [1.081, 1.85, 23.035], [5.401, 5.281, 19.324], [3.675, 3.6, 21.95], [10.566, 8.868, 19.351], [8.924, 7.1, 21.926], [3.928, 3.688, 19.835], [2.559, 5.349, 21.654], [3.893, 7.108, 19.77], [7.804, 5.351, 21.642], [2.741, 3.631, 18.272], [5.046, 3.604, 23.423], [7.488, 10.594, 23.46], [6.34, 1.848, 23.046], [6.563, 10.301, 19.155], [3.676, 7.102, 21.947], [10.66, 5.296, 15.974], [8.922, 10.6, 21.926], [2.232, 3.598, 23.471], [6.903, 8.245, 16.667], [1.507, 8.837, 17.819], [6.59, 5.634, 17.487], [6.341, 5.35, 23.043], [10.29, 3.6, 23.402], [1.085, 5.347, 23.037], [1.21, 10.616, 19.549], [6.673, 1.501, 17.426], [9.532, 3.777, 15.482], [5.085, 1.856, 21.464], [5.086, 8.85, 21.463], [7.489, 7.1, 23.458], [2.231, 7.1, 23.463], [4.004, 10.58, 19.754], [7.805, 8.849, 21.639], [10.333, 1.853, 21.445], [6.016, 1.743, 14.269], [9.256, 3.631, 19.73], [10.333, 8.854, 21.447], [6.465, 7.18, 19.455], [4.061, 1.895, 17.822], [6.342, 8.847, 23.042], [7.953, 7.123, 18.065], [7.489, 3.601, 23.46], [1.084, 8.851, 23.034], [9.2, 8.779, 17.844], [3.674, 10.603, 21.946], [5.045, 10.603, 23.418], [9.383, 5.672, 17.605], [2.23, 10.6, 23.467], [2.63, 10.605, 18.079], [9.135, 7.053, 19.809], [5.52, 1.706, 19.202], [6.371, 3.533, 19.317], [10.292, 7.101, 23.401], [5.045, 7.102, 23.423], [1.15, 7.057, 19.542], [5.266, 8.832, 19.428], [2.525, 10.632, 16.065], [2.621, 7.117, 18.082], [4.019, 5.343, 17.813], [10.515, 5.328, 19.378], [8.922, 3.601, 21.927], [10.561, 1.894, 19.379], [2.557, 1.852, 21.652], [10.333, 5.348, 21.449], [1.887, 4.255, 15.284], [2.56, 8.854, 21.653], [5.083, 5.355, 21.464], [1.279, 3.679, 19.652], [10.289, 10.606, 23.4], [7.804, 1.849, 21.648], [9.2, 10.627, 19.735], [8.202, 10.635, 17.667], [10.319, 6.965, 15.082], [1.419, 5.277, 17.699], [8.415, 1.988, 14.04], [5.159, 6.882, 16.255], [9.473, 1.669, 17.699], [10.139, 9.146, 12.685], [2.978, 7.134, 16.055], [4.193, 8.79, 17.722], [7.945, 3.59, 17.474], [4.981, 0.464, 15.888], [1.664, 8.66, 14.839], [5.64, 6.863, 14.112], [5.064, 1.796, 12.556], [0.547, 1.619, 15.788], [3.805, 7.878, 12.463], [1.576, 1.968, 17.885], [8.47, 8.438, 14.558]]}, "run_times": ["melt and quench of 2 cells with the learned potential PET-MAD, 64 runs (161 atoms): 2,506 to 7,075 s each on 4 vCPUs (AMD EPYC, Intel Xeon).", "r²SCAN relaxation, 128 runs (161 atoms): 135 to 1,122 s each on 16 vCPUs (AMD EPYC, Intel Xeon).", "HSE06 single point, 4 runs (161 atoms): 545 to 1,214 s each on 16 vCPUs (AMD EPYC, Intel Xeon)."]}